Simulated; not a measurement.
{"formula": "Sr2ScGaO5", "space_group": "Ima2", "property": "point defect", "of": {"defect": "Sc on Ga's site"}, "method": {"name": "r²SCAN supercell at one k-point, searched from several starting structures in PBEsol, corrected for its size, and set against HSE06's band edges", "program": "VASP 6.6.1, with our DFT code for the band edges and the permittivity, and pydefect 0.10.1 for the correction"}, "notes": ["Charges from +2 to −2 were calculated, in a supercell of 90 atoms whose images lie 11.8 Å apart. There, at one mean-value k-point, away from Γ, VASP relaxed 17 defect structures with PBEsol, and then, with r²SCAN, the best at each charge that the defect held. A relaxation stops, often at its first step in the second functional, once it is predicted to gain under 4 meV more in the first or 8 meV in the second, and that gain is counted. One that runs out of steps may have up to 50 meV left. The size correction (after Kumagai and Oba) uses a static permittivity of 12 to 21 by axis.", "Where Sc has a partly filled d or f shell, its levels are less sure, since r²SCAN misplaces such a shell.", "O₂ is taken as no richer than at 1000 K and 1 bar, and all else is at 0 K.", "An electron that might trap itself beside it wasn't sought. Only the nearest neighbours are listed, so longer bonds may be left out. HSE06 often makes so wide a gap too narrow, by a few tenths of an eV or, in the widest, by over 2 eV, so levels may lie further from one edge or both than is given, and one just inside the true gap may be missed. The edges' error also passes into the formation energies of charged states, and of those with a shallow or localised carrier.", "The remaining notes are on the crystal's structure and ground state.", "The gap in r²SCAN is typically 20 to 30% too narrow, by our tests."], "caution": "Some of these results are doubtful; see the notes after them.", "structure": {"cell": {"a": 15.112, "b": 5.925, "c": 5.697}, "sites": [["Sr", "8c", 0.1116, 0.0205, 0], ["Sc", "4a", 0, 0, 0.4937], ["Ga", "4b", 0.25, 0.5722, 0.0238], ["O", "4b", 0.25, 0.6592, 0.3447], ["O", "8c", 0.012, 0.7465, 0.2459], ["O", "8c", 0.1441, 0.0663, 0.4721]], "relaxed_in": "r²SCAN", "starting_structure": "a calculated one from the Materials Project"}, "values": {"host_band_gap_eV": 4.5, "stable_charges": [0], "transition_levels": [], "formation_energy_with_fermi_level_at_valence_band_top_eV": {"0": 0.43}, "formation_energy_with_fermi_level_in_mid_gap_eV": 0.43, "growth_for_these_energies": {"favours_the_defect": "most", "chemical_potentials_from_elements_at_0_K_eV": {"Sc": -3.89, "Ga": -0.1}, "in_equilibrium_with": ["solid SrSc₂O₄ from the Materials Project", "solid SrO from the Materials Project"]}, "opposite_growth": {"chemical_potentials_from_elements_at_0_K_eV": {"Sc": -4.32, "Ga": 0.0}, "in_equilibrium_with": ["solid Sr₂Ga₂O₅ from the Materials Project"], "adds_to_formation_energy_eV": 0.53}}, "ground_state": {"method": "r²SCAN", "program": "our DFT code", "energy_above_hull_meV_per_atom": 0, "magnetic_order": "none"}, "notes_on_the_results": {"notes": ["Aligned by the mean electrostatic potential, HSE06's valence-band top lies 0.76 eV below r²SCAN's, and its conduction-band bottom 0.33 eV above r²SCAN's, whose gap is 3.41 eV with the supercell's settings. Unless it is said below, a deep level stays put while those edges move, so its depth changes by that edge's shift.", "At a charge of 0, it has 4 O at 1.95 to 2.01 Å, where Ga had 4 O at 1.82 to 1.90 Å. At a charge of +1 the defect has the localised hole. 54% of its orbital is on one O, with 31% in all on two more O nearby. The first O's 2 bonds to Sc, of 2.07 Å, lengthen by 0.08 Å, and its 4 bonds to Sr, of 2.62 to 2.73 Å, lengthen by between 0.05 and 0.09 Å. Farther out, two O at 2.85 Å move most, by 0.16 to 0.19 Å inwards.", "The following capture's numbers are only for information, and aren't settled, since the energy of one of its two charges isn't. At a charge of +1 the defect can capture an electron from the conduction-band bottom, which frees 4.04 eV. The atoms then move, by 2.7 amu^½ Å in mass-weighted distance, and give 1.04 eV to phonons, so the emission peaks at 3.00 eV. Of that relaxation, 0.34 eV is the correction for the cell's size, mostly for the ions' polarisation beyond it. The motion and its forces are only those within the cell. By the forces that set off that motion, the phonons' mean energy is 55 meV, and so the Huang–Rhys factor is 19. That makes the band 0.56 eV wide at half its height in the cold, and 0.64 eV at 300 K. The two states' parabolas cross 2.2 eV up, which is the classical barrier to capture without light. Any error in HSE06's gap passes into these energies.", "A hole traps itself beside it by 0.46 eV, and in the perfect crystal by 0.45 eV, so the defect hardly binds it, and the energy and levels at a charge of +1 aren't counted.", "These numbers aren't settled, and are only for information. With the Fermi level at the valence-band top, the formation energy came out at 2.18 eV at a charge of +2 and −0.03 eV at +1. A localised carrier's energy is from an orbital of the distorted cell without it, and moves with its band edge from r²SCAN to HSE06. Counted from the valence-band top, the runs put the level (+1/0) at 0.46 eV."], "on_the_method": {"known_error": "This sort of defect wasn't checked systematically, but donors' levels deeper than 0.1 eV were 0.4 eV from measured ones on average, and anion vacancies' 0.6 eV; formation energies were 0.5 eV off for Schottky and Frenkel pairs, nearly all in halides, and a like calculation of neutral oxygen vacancies was 0.8 eV off."}}, "run_times": {"this_property": ["Our DFT code, r²SCAN single point (18 atoms, 32 k-points): 11 s on 4 vCPUs (AMD EPYC).", "Our DFT code, HSE06 single point (18 atoms, 32 k-points): 54 s on 16 vCPUs (AMD EPYC).", "Our DFT code, r²SCAN single point with band energies (18 atoms, 75 k-points, bands at 4 k-points): 16 s on 4 vCPUs (AMD EPYC).", "Our DFT code, r²SCAN DFPT Γ-point phonons, permittivity and Born charges with their ground state (18 atoms, 32 k-points, further k-points of its own for the field's response): 6.7 min on 4 vCPUs (AMD EPYC 7R43).", "pydefect, finite-size charge corrections, 20 runs: 2 to 4 s each on 4 vCPUs (AMD EPYC), summing to 52 s.", "Its runs, timed or not, include those on the perfect crystal, and any on an element, but not those behind its hull of competing phases."]}}